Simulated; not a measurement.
{"formula": "C16H10Br12", "space_group": "P-1", "property": "spin–orbit splittings at the band edges", "method": {"name": "r²SCAN with spin–orbit coupling", "program": "dft", "known_error": "In our tests on 11 semiconductors with no atom heavier than tellurium, r²SCAN's split-off energies were typically 5% under the measured ones (in Carrier and Wei, arXiv:cond-mat/0403409), while its gaps are usually too narrow, and its spin splittings have had only one test against measurement (Sakano et al., arXiv:1205.3005)."}, "notes": ["The bands, and so the gap, were made self-consistent with spin–orbit coupling, with no atom moved.", "The crystal has an inversion, which with time reversal keeps every level twofold, so no band's spins are split.", "Coordinates of k are in the reciprocal axes of the conventional cell.", "The remaining notes are on the crystal's structure and ground state.", "In a crystal of molecules, the gap in r²SCAN+rVV10 was typically 35 to 45% narrower than by G₀W₀ in our tests."], "structure": {"cell": {"a": 8.197, "b": 8.328, "c": 10.736, "alpha": 71.97, "beta": 70.88, "gamma": 69.23}, "sites": [["C", "2i", 0.0068, 0.4402, 0.0639], ["C", "2i", 0.0203, 0.4712, 0.8421], ["C", "2i", 0.0456, 0.28, 0.9026], ["C", "2i", 0.0612, 0.2572, 0.0468], ["C", "2i", 0.2925, 0, 0.4697], ["C", "2i", 0.3697, 0.7993, 0.5064], ["C", "2i", 0.4367, 0.0646, 0.4722], ["C", "2i", 0.4754, 0.2364, 0.4294], ["H", "2i", 0.0074, 0.8333, 0.8759], ["H", "2i", 0.1527, 0.1901, 0.8446], ["H", "2i", 0.2416, 0.0493, 0.3793], ["H", "2i", 0.2715, 0.7279, 0.5652], ["H", "2i", 0.3635, 0.3506, 0.4515], ["Br", "2i", 0.0042, 0.5704, 0.6638], ["Br", "2i", 0.0752, 0.083, 0.6148], ["Br", "2i", 0.1749, 0.7804, 0.0877], ["Br", "2i", 0.3174, 0.1554, 0.0524], ["Br", "2i", 0.4384, 0.7075, 0.7714], ["Br", "2i", 0.4728, 0.7148, 0.3361]], "relaxed_in": "r²SCAN+rVV10", "starting_structure": "a measured one from the Crystallography Open Database"}, "values": {"r²SCAN_gap_without_the_coupling_eV": 2.64, "r²SCAN_gap_with_the_coupling_eV": 2.63, "valence_top_at": "zone-boundary point k = (0, 0.5, 0)", "conduction_bottom_at": "zone-boundary point k = (0, 0.5, 0)", "valence_spin_splitting_meV": 0, "valence_spin_splitting_coefficient_α_eV_Å": 0, "conduction_spin_splitting_meV": 0, "conduction_spin_splitting_coefficient_α_eV_Å": 0}, "ground_state": {"method": "r²SCAN+rVV10", "program": "dft", "energy_above_hull_meV_per_atom": 183, "magnetic_order": "none"}, "notes_on_the_results": {"notes": ["Without the coupling, neither edge is a threefold level that lies clear of the other bands, so no split-off energy is given."]}, "run_times": {"this_property": ["r²SCAN single point, 2 runs (38 atoms): 10 s (18 k-points) and 24 s (60 k-points) on 16 vCPUs (Intel Xeon).", "r²SCAN single point with band energies, 2 runs (38 atoms, 18 k-points): 10 s (bands at 38 k-points) and 36 s (bands at 94 k-points) on 16 vCPUs.", "r²SCAN+SOC single point with band energies (38 atoms, 18 k-points, with a search for the band edges over many further k-points): 49 s on 16 vCPUs (Intel Xeon).", "Together these used 34 vCPU-minutes."]}}